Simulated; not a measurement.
{"film": "amorphous sp²-bonded BN", "guest": "V", "charge": "0", "method": "Plane-wave PAW DFT in our DFT code, at Γ, in fixed periodic cells with one added atom of the guest. Many starts were proposed by a learned potential, and r²SCAN found every structure here, with a cutoff of 330 eV, coarse grids and a held total spin. Energies are single points at those structures, with a free spin and the program's search for lower electronic states, in r²SCAN, r²SCAN+rVV10 and PBEsol at 570 eV, and in HSE06 and DD-PBE0 at 510 eV. (The cutoffs are smooth, and the program's warnings quote their upper ends, 10% higher.) Another method may prefer another site, spin or path than r²SCAN's. DD-PBE0 is PBE0 with 1/ε∞ of exact exchange, here 0.27. A full shell with a wide gap was tested for a magnetic state only in r²SCAN. There is no spin–orbit coupling, and no thermal or zero-point term. A cell's highest filled and lowest empty Kohn–Sham levels are given where they lie at the guest, shifted for its images, which can put them outside the gap.", "cells": "The film is modelled by 5 periodic cells, with no surface, which were chosen from 12 for a low energy and a wide gap. Each was built from chosen groups, with no dangling bond, by Wooten, Winer and Weaire's bond switching on our own rough springs, at a chosen 2.1 g/cm³, so its chemistry is assumed, and a deposited film has more defects. The learned potential PET-MAD-S 1.6 then relaxed each, with or without a brief anneal, and kept whichever of 20 or more local disturbances lowered it, and r²SCAN+rVV10 relaxed it to zero stress. This record uses 3 of them.", "check_against_measurements": "This film and charge haven't been checked. In the method's main check, which it missed, singly charged ions' barriers in SiO₂ and As₂Se₃ were about a quarter too low. Six looser comparisons were from 56% too low to 31% too high, and four disputed or doubtful measurements were missed by factors of 2 to 9.", "known_errors": "Cells' barriers scatter by a median 21% of their mean. A missed chain leaves a barrier too high, and a missed site too low. Searched twice as hard from another seed, 11 barriers under 2.8 eV moved by a mean of 7% (37% at worst). Higher ones are usually too high: 11 moved by a mean of 12% (39% at worst), mostly downwards. The RPA, at r²SCAN's structures, differed from 113 full shells' barriers by a mean of 4%, and VASP's r²SCAN from 14 barriers by 1%. In cells four times as large, 9 barriers at charge +1 moved by a mean of 1.4%, and 3 other saddles weren't found again. Real films have rarer and deeper traps, and other defects, than a few small cells do.", "film_alone": {"atoms_in_a_cell": {"B": 66, "N": 66}, "density_g_per_cm3": 2.14, "r²SCAN_permittivity_at_Γ_as_a_median_of_three_cells": {"static": 5.74, "optical": 3.69}, "gap_at_Γ_eV": {"r²SCAN": 2.53, "r²SCAN+rVV10": 2.5, "PBEsol": 1.99, "HSE06": 3.39, "DD-PBE0": 4.33}, "flaws_summed_over_these_cells": {"B with 4 bonds": 2}}, "definitions": "A cell's barrier is the highest top on the lowest chain of hops found that takes the guest from its lowest site to a site at least 10 Å away, and counts from the lowest site. The search, in r²SCAN, pulled the guest from the low sites in many directions, ran elastic bands between some of them, converged the saddles that mattered, and relaxed to both sides of each. The other methods were run only at the first site and r²SCAN's one or two highest tops, so they can miss their own highest. It's that atom's own barrier, with no field and no other defect. The charge is the whole cell's, and the barrier has no correction for its images. The film's strain energy is that of its atoms as they stand, with the guest taken away, over the untouched film. Its lasting change compares the last site with the first, each emptied and relaxed. Two of the film's atoms count as bonded up to 0.33 Å over their covalent radii's sum, unless both are Si, Ge, B or P and they share two or more N, O or C neighbours. A bond is listed as broken or made only if their distance also changes by over 0.5 Å, and a metal's contacts with metals, Si or Ge aren't listed.", "this_charge's_mean_energy_over_the_stablest_at_mid-gap_eV": {"r²SCAN": 0.0, "HSE06": 0.0}, "methods_spread_percent_of_r²SCAN's": 4, "methods_agree_on_the_cells'_order": true, "rates": {"about": "log₁₀ of the rate a second of such a move, from each method's mean barrier, with an assumed prefactor of 10¹³ a second, no field, and the film and the charge unchanged. An error of 0.2 eV is 1.5 powers of ten at 400 °C.", "100 °C": {"r²SCAN": -20.5, "r²SCAN+rVV10": -20.2, "PBEsol": -21.3, "HSE06": -20.1, "DD-PBE0": -20.1, "r²SCAN's_slowest_and_fastest_cells": [-25.4, -15.0]}, "400 °C": {"r²SCAN": -5.6, "r²SCAN+rVV10": -5.4, "PBEsol": -6.0, "HSE06": -5.3, "DD-PBE0": -5.3, "r²SCAN's_slowest_and_fastest_cells": [-8.3, -2.5]}}, "by_cell": {"cell 1": {"search": "9 paths that a learned potential proposed, 553 pulls (102 of them drawing together atoms of the film that had lost a bond) and 26 bands met 274 sites and 78 converged saddles, in 38,546 force calls, of which the last 7,921 gained little or nothing. It had gone on from a lower site that was found after it first ended.", "r²SCAN": {"lowest_site": {"film's_bonds_changed": {"broken": {"B–N": 10}, "made": {"B–N": 13, "B–B": 1}}, "neighbours_Å": "N 1.98, N 2.21, N 2.27, B 2.35, N 2.35, N 2.46", "guest's_Bader_charge_e": 1.42, "cell's_moment_μB": 3.0, "guest's_Hirshfeld_moment_μB": 2.56, "highest_filled_level": {"over_the_film's_valence_edge_eV": 0.11, "share_on_the_guest": 0.76}, "lowest_empty_level": {"over_the_film's_valence_edge_eV": 2.08, "share_on_the_guest": 0.65}, "film's_strain_energy_eV": -0.6}, "highest_top": {"distance_from_the_lowest_site_Å": 3.4, "film's_bonds_changed_since_then": "none", "neighbours_Å": "N 2.11, B 2.25, N 2.31, B 2.36, N 2.45, N 2.46", "guest's_Bader_charge_e": 1.39, "cell's_moment_μB": 3.0, "guest's_Hirshfeld_moment_μB": 2.65, "lowest_empty_level": {"over_the_film's_valence_edge_eV": 1.21, "share_on_the_guest": 0.79}, "film's_strain_energy_eV": -0.14, "atoms_within_3.6_Å_of_the_guest_xyz": "N -0.49 -1.96 0.61; B 0.93 0.07 2.05; N -0.03 1.58 -1.69; B 1.37 1.17 -1.52; N 1.63 -1.08 1.47; N -0.49 -0.19 2.40; B 0.96 -2.24 0.91; B -1.01 -1.48 2.00; N 1.34 1.40 1.95; N 2.29 1.55 -0.48; N 1.73 0.05 -2.36; B -1.69 -2.40 -0.22; B 1.90 2.29 0.79; B -0.76 0.94 -2.84; B 0.24 2.38 2.05; N 0.55 3.13 0.86; B -0.63 2.99 -1.73"}, "hops": [{"top_eV": 2.18, "neighbours_at_the_top_Å": "N 2.20, N 2.27, N 2.29, B 2.40", "next_site_eV": 1.77, "neighbours_there_Å": "N 2.16, N 2.22, B 2.33, N 2.37, N 2.41, N 2.50, B 2.54", "guest_moves_Å": 3.1, "film's_largest_move_Å": 0.3}, {"top_eV": 2.19, "neighbours_at_the_top_Å": "N 2.17, N 2.21, B 2.36, N 2.58, B 2.75", "next_site_eV": 2.0, "neighbours_there_Å": "N 2.19, N 2.29, N 2.29, B 2.32, N 2.35, B 2.36, N 2.71", "guest_moves_Å": 1.5, "film's_largest_move_Å": 0.2}, {"top_eV": 2.84, "neighbours_at_the_top_Å": "N 2.11, B 2.25, N 2.31, B 2.36, N 2.45, N 2.46", "next_site_eV": 2.29, "neighbours_there_Å": "B 2.14, N 2.16, N 2.22, B 2.28, N 2.33, N 2.35, N 2.42", "guest_moves_Å": 1.7, "film's_largest_move_Å": 0.4}, {"top_eV": 2.6, "neighbours_at_the_top_Å": "N 2.10, N 2.11, N 2.25, B 2.25, B 2.28, N 2.35", "next_site_eV": 1.32, "neighbours_there_Å": "N 2.15, N 2.17, N 2.33, B 2.38, B 2.38, N 2.39, N 2.50, N 2.62", "guest_moves_Å": 4.2, "film's_largest_move_Å": 0.3, "lesser_sites_passed": 3}, {"top_eV": 2.58, "top_is": "the highest point of a pull or a band, as no saddle converged", "neighbours_at_the_top_Å": "N 1.99, B 2.18, N 2.21, B 2.22, N 2.41, N 2.42, B 2.57", "next_site_eV": 1.84, "neighbours_there_Å": "N 2.02, N 2.12, B 2.16, N 2.17, N 2.18, B 2.28, N 2.30, B 2.49", "guest_moves_Å": 1.6, "film's_largest_move_Å": 0.3}, {"top_eV": 2.27, "neighbours_at_the_top_Å": "N 1.94, N 2.12, N 2.14, B 2.15, B 2.27, B 2.46, N 2.76", "next_site_eV": 1.55, "neighbours_there_Å": "N 1.90, B 2.08, N 2.23, N 2.24, N 2.28, N 2.81", "guest_moves_Å": 1.7, "film's_largest_move_Å": 0.4, "lesser_sites_passed": 1}], "film's_bonds_changed_at_the_end": "none", "lasting_change_in_the_film_eV": 0.0}}, "cell 2": {"search": "6 paths that a learned potential proposed, 533 pulls (71 of them drawing together atoms of the film that had lost a bond) and 12 bands met 274 sites and 51 converged saddles, in 32,333 force calls, of which the last 2,316 gained little or nothing.", "r²SCAN": {"lowest_site": {"film's_bonds_changed": {"broken": {"B–N": 5}, "made": {"B–B": 1, "B–N": 3}}, "neighbours_Å": "N 2.08, N 2.11, N 2.29, B 2.35, N 2.39, N 2.51", "guest's_Bader_charge_e": 1.41, "cell's_moment_μB": 3.0, "guest's_Hirshfeld_moment_μB": 2.6, "highest_filled_level": {"over_the_film's_valence_edge_eV": 0.66, "share_on_the_guest": 0.46}, "lowest_empty_level": {"over_the_film's_valence_edge_eV": 2.29, "share_on_the_guest": 0.49}, "film's_strain_energy_eV": 0.77, "atoms_within_3.6_Å_of_the_guest_xyz": "N 1.31 -1.33 0.91; N -0.95 -1.27 1.40; N -0.77 1.17 1.82; B 0.01 0.67 -2.25; N -1.38 0.80 -1.78; B -0.59 -0.17 2.33; N 0.58 -0.64 -2.36; B 0.26 -2.09 1.43; B 0.44 2.09 2.00; B -2.27 -0.38 -2.00; N 0.84 1.80 -2.36; B 2.04 -0.72 -2.20; B -2.27 -1.85 1.46; B 2.55 -1.89 1.21; B -1.98 2.19 -1.79; N 1.49 1.48 2.75; N -3.27 -0.72 1.24; B -3.59 0.01 0.02"}, "highest_top": {"distance_from_the_lowest_site_Å": 3.8, "film's_bonds_changed_since_then": {"made": {"B–N": 2}}, "neighbours_Å": "N 2.12, N 2.41, N 2.43, N 2.46, B 2.56, N 2.56", "guest's_Bader_charge_e": 1.4, "cell's_moment_μB": 3.0, "guest's_Hirshfeld_moment_μB": 2.68, "lowest_empty_level": {"over_the_film's_valence_edge_eV": 1.23, "share_on_the_guest": 0.67}, "film's_strain_energy_eV": 0.93, "atoms_within_3.6_Å_of_the_guest_xyz": "N 0.37 0.51 2.03; N 1.12 0.27 -2.12; N -1.84 -1.53 -0.42; N -1.67 1.45 1.08; B 0.54 -0.95 2.25; B 0.25 -0.88 -2.39; N 1.53 -1.53 1.38; B 1.56 1.30 1.62; B -1.02 0.95 2.28; B -2.81 0.74 0.48; B 1.66 1.68 -1.80; N -1.20 -0.81 -2.75; B -1.15 -2.86 -0.40; N 1.60 2.53 0.91; B -2.28 -1.24 -1.92; N 2.84 0.64 1.55; B 2.87 -0.81 1.57; B -2.92 -1.61 0.67; N 0.81 -2.24 -2.47; N 2.92 1.62 -1.11; N -0.37 -1.57 3.13; B 2.92 1.96 0.30"}, "hops": [{"top_eV": 0.79, "neighbours_at_the_top_Å": "N 1.98, N 2.22, B 2.35, N 2.47, N 2.50, B 2.70", "next_site_eV": 0.17, "neighbours_there_Å": "N 2.00, N 2.21, N 2.27, N 2.38", "guest_moves_Å": 2.4, "film's_largest_move_Å": 0.6, "lesser_sites_passed": 2}, {"top_eV": 1.79, "neighbours_at_the_top_Å": "N 2.12, N 2.38, N 2.43, N 2.62", "next_site_eV": 0.65, "neighbours_there_Å": "N 2.08, N 2.10, N 2.18, N 2.23", "guest_moves_Å": 2.9, "film's_largest_move_Å": 1.1, "lesser_sites_passed": 3}, {"neighbours_at_the_top_Å": "N 2.12, N 2.41, N 2.43, N 2.46, B 2.56, N 2.56", "next_site_eV": 0.91, "neighbours_there_Å": "N 2.10, N 2.27, N 2.29, N 2.37, B 2.46, N 2.48, N 2.80", "guest_moves_Å": 4.4, "film's_largest_move_Å": 0.4, "lesser_sites_passed": 4}, {"top_eV": 1.55, "top_is": "the highest point of a pull or a band, as no saddle converged", "neighbours_at_the_top_Å": "N 2.11, N 2.26, N 2.37, N 2.58, N 2.61, B 2.64, N 2.75", "next_site_eV": 0.89, "neighbours_there_Å": "N 2.08, N 2.10, N 2.20, N 2.28, B 2.87", "guest_moves_Å": 0.8, "film's_largest_move_Å": 0.6}, {"top_eV": 1.92, "neighbours_at_the_top_Å": "N 2.10, N 2.20, B 2.29, N 2.31, B 2.31, B 2.35, N 2.44, N 2.51", "next_site_eV": 1.14, "neighbours_there_Å": "N 2.05, N 2.08, N 2.12, N 2.19, B 2.19, B 2.28, B 2.29, B 2.35", "guest_moves_Å": 3.1, "film's_largest_move_Å": 1.6, "lesser_sites_passed": 2}, {"top_eV": 2.02, "neighbours_at_the_top_Å": "N 2.12, N 2.12, B 2.13, N 2.23, N 2.67, N 2.72", "next_site_eV": 0.0, "neighbours_there_Å": "N 2.08, N 2.11, N 2.29, B 2.35, N 2.39, N 2.51", "guest_moves_Å": 4.1, "film's_largest_move_Å": 0.7, "lesser_sites_passed": 4}], "film's_bonds_changed_at_the_end": "none", "lasting_change_in_the_film_eV": 0.0}}, "cell 3": {"search": "6 paths that a learned potential proposed, 566 pulls (40 of them drawing together atoms of the film that had lost a bond) and 21 bands met 272 sites and 52 converged saddles, in 32,429 force calls, of which the last 7,712 gained little or nothing.", "r²SCAN": {"lowest_site": {"film's_bonds_changed": {"broken": {"B–N": 5}, "made": {"B–N": 6, "B–B": 1}}, "neighbours_Å": "N 1.87, N 2.08, B 2.12, N 2.14, N 2.14, B 2.23", "guest's_Bader_charge_e": 1.47, "cell's_moment_μB": 1.0, "guest's_Hirshfeld_moment_μB": 1.01, "highest_filled_level": {"over_the_film's_valence_edge_eV": 0.79, "share_on_the_guest": 0.29}, "lowest_empty_level": {"over_the_film's_valence_edge_eV": 2.26, "share_on_the_guest": 0.46}, "film's_strain_energy_eV": -0.67, "atoms_within_3.6_Å_of_the_guest_xyz": "N 0.49 -0.53 -1.72; N -1.39 -1.30 0.83; B 1.18 -0.80 1.57; N 1.88 0.36 0.95; N -1.17 1.78 -0.20; B -1.79 0.75 -1.10; B -0.88 -0.52 -2.10; B 0.11 2.34 -0.46; N 0.05 -0.29 2.54; B -0.58 -2.54 0.47; B -1.19 -0.94 2.27; B 1.77 -1.09 -1.84; N 0.78 2.24 -1.71; B -2.78 -0.95 0.35; B 3.01 -0.28 0.27; N -3.03 0.08 -0.56; N -1.42 1.04 -2.61; N -0.82 -2.92 -0.89; N 2.92 -0.43 -1.16; B -0.11 1.80 -2.77; B 2.34 1.35 1.91; N 2.03 -1.88 2.13; N 0.56 3.49 0.39"}, "highest_top": {"distance_from_the_lowest_site_Å": 1.9, "film's_bonds_changed_since_then": {"made": {"B–N": 1}}, "neighbours_Å": "N 2.03, N 2.10, B 2.18, N 2.29, N 2.33, N 2.45", "guest's_Bader_charge_e": 1.13, "cell's_moment_μB": 3.0, "guest's_Hirshfeld_moment_μB": 2.88, "film's_strain_energy_eV": -2.16}, "hops": [{"top_is": "the highest point of a pull or a band, as no saddle converged", "neighbours_at_the_top_Å": "N 2.03, N 2.10, B 2.18, N 2.29, N 2.33, N 2.45", "next_site_eV": 1.78, "neighbours_there_Å": "B 2.14, N 2.15, N 2.20, N 2.28, N 2.28, B 2.29, N 2.76", "guest_moves_Å": 3.1, "film's_largest_move_Å": 0.7, "lesser_sites_passed": 2}, {"top_eV": 2.29, "neighbours_at_the_top_Å": "N 2.13, N 2.26, N 2.28, N 2.33, B 2.37", "next_site_eV": 1.5, "neighbours_there_Å": "N 2.10, N 2.16, B 2.17, B 2.23, N 2.34, N 2.37, N 2.46", "guest_moves_Å": 1.8, "film's_largest_move_Å": 0.3, "lesser_sites_passed": 1}, {"top_eV": 2.16, "neighbours_at_the_top_Å": "N 2.06, N 2.19, B 2.26, N 2.37, B 2.77", "next_site_eV": 2.13, "neighbours_there_Å": "N 2.09, B 2.11, N 2.16, B 2.17, N 2.19, B 2.79", "guest_moves_Å": 2.2, "film's_largest_move_Å": 0.4}, {"top_eV": 2.33, "top_is": "the highest point of a pull or a band, as no saddle converged", "neighbours_at_the_top_Å": "B 2.11, N 2.17, N 2.25, B 2.42, B 2.57, N 2.58, B 2.60, N 2.61", "next_site_eV": 1.88, "neighbours_there_Å": "N 2.10, N 2.19, B 2.19, N 2.35, N 2.37, B 2.53, B 2.65", "guest_moves_Å": 3.9, "film's_largest_move_Å": 0.5, "lesser_sites_passed": 5}, {"top_eV": 2.39, "neighbours_at_the_top_Å": "B 2.00, N 2.13, B 2.14, N 2.25, N 2.58, N 2.77, B 2.79", "next_site_eV": 1.39, "neighbours_there_Å": "B 2.10, N 2.10, B 2.18, N 2.25, N 2.30, N 2.33, N 2.35", "guest_moves_Å": 3.5, "film's_largest_move_Å": 0.5, "lesser_sites_passed": 4}, {"top_eV": 1.48, "top_is": "the highest point of a pull or a band, as no saddle converged", "neighbours_at_the_top_Å": "N 2.08, N 2.11, N 2.23, N 2.42, B 2.60, N 2.83, B 2.92", "next_site_eV": 1.59, "guest_moves_Å": 2.4, "film's_largest_move_Å": 0.5, "lesser_sites_passed": 1}], "film's_bonds_changed_at_the_end": {"broken": {"B–B": 1}, "made": {"B–N": 1}}, "lasting_change_in_the_film_eV": 0.0}}}, "doubts": ["Some of these results are doubtful; see the notes after them."], "notes_on_the_results": {"doubts": ["At the lowest site in cell 1, the guest binds to or undoes a flaw of the cell's own (B with 4 bonds), which may hold some of the charge, and may be rarer in a real film.", "At the highest top in cell 3, in r²SCAN, r²SCAN+rVV10, PBEsol, HSE06 and DD-PBE0, an electron lies in the film, away from the guest.", "At the highest top in cell 3, the state in r²SCAN, r²SCAN+rVV10, PBEsol, HSE06 and DD-PBE0 has a moment of about 3 μB, but the structure was found with 1.", "The highest top in cell 3 is the highest point of a pull or a band, as no saddle converged, so it's rough.", "In cell 3 the single points put the barrier far from the search's own, so an electronic state probably differs."]}, "run_times": ["further relaxations at one charge, in r²SCAN at the searches' cutoff, in our DFT code, 3 runs (133 atoms): 179 to 209 s each on one H100.", "a stretch of the search for hops, in r²SCAN at the searches' cutoff, in our DFT code, 11 runs (133 atoms): 660 to 4,289 s each on one H100.", "searches for saddles and their ends with a learned potential, and not DFT, 8 runs (133 atoms): 274 to 865 s each on one shared H100.", "saddles from proposed paths, in r²SCAN at the searches' cutoff, in our DFT code, 4 runs (133 atoms): 360 to 601 s each on one H100.", "bands that could complete a lower chain, in r²SCAN at the searches' cutoff, in our DFT code, 4 runs (133 atoms): 82 to 184 s each on one H100.", "relaxations of the film with the guest taken out, in r²SCAN at the searches' cutoff, in our DFT code, 4 runs (132 atoms): 363 to 774 s each on 4 vCPUs (AMD EPYC 9755).", "single points in r²SCAN, with the search for lower states, in our DFT code, 13 runs (132 to 133 atoms): 122 to 870 s each on 8 vCPUs (AMD EPYC 9755).", "single points in r²SCAN, then r²SCAN+rVV10, then PBEsol, with the search for lower states, in our DFT code, 8 runs (133 atoms): 216 to 364 s each on 8 vCPUs (AMD EPYC 9755).", "single points in HSE06, then DD-PBE0, with the search for lower states, in our DFT code, 8 runs (133 atoms): 24 to 42 s each on one H100."]}